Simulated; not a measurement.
{"formula": "Sr4O(SeO3)Se2", "space_group": "Pm", "property": "point defect", "of": {"defect": "Se vacancy", "site": ["Se", "2c", 0.4516, 0.2586, 0.8931]}, "method": {"name": "r²SCAN supercell at one k-point, searched from several starting structures in PBEsol, corrected for its size, and set against HSE06's band edges", "program": "VASP 6.6.1, with our DFT code for the band edges and the permittivity, and pydefect 0.10.1 for the correction", "known_error": "Seven anion vacancies' levels were 0.6 eV from measured ones on average; formation energies were 0.5 eV off for Schottky and Frenkel pairs, nearly all in halides, and a like calculation of neutral oxygen vacancies was 0.8 eV off."}, "notes": ["Only the nearest neighbours are listed, so longer bonds may be left out.", "The remaining notes are on the crystal's structure and ground state.", "The gap in r²SCAN is typically 20 to 30% too narrow, by our tests."], "caution": "Some of these results are doubtful; see the notes after them.", "values": {"stable_charges": null, "transition_levels": null, "formation_energy_with_fermi_level_at_valence_band_top_eV": null, "formation_energy_with_fermi_level_in_mid_gap_eV": null}, "structure": {"cell": {"a": 4.202, "b": 9.215, "c": 6.625, "beta": 108.35}, "sites": [["Sr", "1a", 0, 0, 0], ["Sr", "1b", 0.0506, 0.5, 0.0975], ["Sr", "2c", 0.7482, 0.2758, 0.4988], ["O", "1a", 0.8819, 0, 0.5886], ["O", "1b", 0.6701, 0.5, 0.332], ["O", "2c", 0.1809, 0.1422, 0.3557], ["Se", "1a", 0.2561, 0, 0.5379], ["Se", "2c", 0.4516, 0.2586, 0.8931]], "relaxed_in": "r²SCAN", "starting_structure": "a calculated one from the Alexandria database"}, "ground_state": {"method": "r²SCAN", "program": "our DFT code", "energy_above_hull_meV_per_atom": 116, "magnetic_order": "none"}, "notes_on_the_results": {"notes": ["Charges from +2 to −2 were calculated, in a supercell of 55 atoms whose images lie 11.3 Å apart. There, at one mean-value k-point, away from Γ, VASP relaxed 15 defect structures with PBEsol, and then, with r²SCAN, the best at each charge that the defect held. A relaxation stops, often at its first step in the second functional, once it is predicted to gain under 4 meV more in the first or 8 meV in the second, and that gain is counted. One that runs out of steps may have up to 50 meV left. The size correction (after Kumagai and Oba) uses a static permittivity of 11.5 to 14.8 by axis. Of two sites it is on the one that is lowest at a charge of 0, by 1.74 eV in PBEsol. Its other charges were started only there, and on another site its levels may differ.", "The band edges are HSE06's, by our DFT code, 3.4 eV apart. Aligned by the mean electrostatic potential, HSE06's valence-band top lies 0.34 eV below r²SCAN's, and its conduction-band bottom 0.14 eV above r²SCAN's, whose gap is 2.87 eV with the supercell's settings. Unless it is said below, a deep level stays put while those edges move, so its depth changes by that edge's shift.", "The defect's levels aren't settled, since at a charge of −2 the whole cell rearranged. Started from the same rearrangement, the perfect supercell gains nothing that matters in PBEsol, so the rearrangement is the defect's own, and reaches too far for this cell.", "The study goes on without counting those runs of the defect, so none of the numbers below is settled. As the Fermi level rises through the gap, the defect's charge goes from +2 to 0, then −1. (+2/0) lies 1.30 eV above the valence-band top and 2.05 eV below the conduction-band bottom. It takes more than one electron at once (negative U), and there the charge +1 lies 0.57 eV higher. (0/−1) lies 2.84 eV above the valence-band top and 0.51 eV below the conduction-band bottom.", "At a charge of 0, one O atom nearby moves 1.0 Å towards the site, and then has 4 Sr at 2.34 to 2.38 Å. At a charge of −1, with one unpaired electron and 46% of the atoms' spin on two Se and three Sr, one O atom nearby moves 1.0 Å towards the site, and then has 4 Sr at 2.33 to 2.39 Å. At a charge of +2, its 7 nearest Sr (at first 3.23 to 3.81 Å away) move by 0.1 to 0.4 Å outwards, its nearest Se (at first 3.27 Å away) moves about 0.1 Å inwards, and its 6 nearest O (at first 3.53 to 3.91 Å away) move by up to 0.2 Å inwards.", "Formation energy, not settled: 2.06 eV with the Fermi level in mid-gap (−0.54 eV at the valence-band top and 1.55 eV at the conduction-band bottom), under the conditions of growth that favour the defect most, with a chemical potential, counted from the element at 0 K, of −0.64 eV for Se, in equilibrium with solid SrO from the Materials Project, solid SrSe from the Materials Project and solid SrSeO₃ from the Materials Project. Where the energy is below zero, the defect would form until it had moved the Fermi level. These energies put the crystal 116 meV per atom above its competing phases of other formulas, so it is taken as level with them, which narrows the chemical potentials' range or fixes them.", "At a charge of −1 the defect can capture a hole from the valence-band top, which frees 2.84 eV. Its luminescence isn't settled, since its levels aren't, so these numbers are only for information. The atoms then move, by 4.5 amu^½ Å in mass-weighted distance, and give 0.63 eV to phonons, so the emission peaks at 2.22 eV. Of that relaxation, 0.30 eV is the correction for the cell's size, mostly for the ions' polarisation beyond it. The motion and its forces are only those within the cell. By the forces that set off that motion, the phonons' mean energy is 23 meV, and so the Huang–Rhys factor is 27. That makes the band 0.28 eV wide at half its height in the cold, and 0.44 eV at 300 K. The two states' parabolas cross 2.0 eV up, which is the classical barrier to capture without light. Any error in HSE06's gap passes into these energies.", "At a charge of −2 at least one starting structure didn't settle, or rearranged the whole cell, and is left out.", "These further numbers aren't settled. Another state at a charge of −2 isn't counted, since the whole cell rearranged. If it is counted, then by r²SCAN's own states, at +2, +1, 0, −1 and −2, (+2/−2) lies 1.29 eV above the valence-band top. The formation energy in mid-gap is then 1.26 eV, under the conditions of growth that favour the defect most."]}, "run_times": {"this_property": ["Our DFT code, r²SCAN single point (11 atoms, 40 k-points): 14 s on 4 vCPUs (AMD EPYC).", "Our DFT code, HSE06 single point with band energies (11 atoms, 40 k-points, bands at 4 k-points): 97 s on 16 vCPUs (AMD EPYC).", "Our DFT code, r²SCAN single point with band energies (11 atoms, 90 k-points, bands at 4 k-points): 19 s on 4 vCPUs (AMD EPYC).", "Our DFT code, r²SCAN DFPT Γ-point phonons, permittivity and Born charges with their ground state (11 atoms, 60 k-points, further k-points of its own for the field's response): 40 s on 16 vCPUs (AMD EPYC).", "pydefect, finite-size charge corrections, 18 runs: 1 to 3 s each on 4 vCPUs, summing to 36 s.", "Its runs, timed or not, include those on the perfect crystal, and any on an element, but not those behind its hull of competing phases."]}}